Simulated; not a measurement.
{"formula": "EuLu2Po4", "space_group": "P2/m", "property": "Mössbauer parameters", "of": {"nucleus": "151Eu"}, "method": {"name": "r²SCAN+rVV10", "program": "dft", "known_error": "In our tests its isomer shifts missed 26 measured ones by 1.3 mm/s on average, of a range of 14."}, "notes": ["The parameters are for atoms at rest. Velocities are for the γ ray of 21.54 keV. The coupling is eQVzz, for the ground level's tabulated quadrupole moment Q of +903 mb (Stone, IAEA, INDC(NDS)-0833, 2021).", "The isomer shift is against EuF₃, from the density at the nucleus by a straight line that is fitted to the measured shifts of 26 sites. It spreads the shifts of Eu(II) about half as widely again as they are measured. For Eu(III) it has held only in oxides and a fluoride. Beside Cl and Br, r²SCAN left that ion partly divalent, and its shift 4 mm/s too low. We haven't compared this nucleus's calculated couplings with measured ones.", "Spin–orbit coupling is left out, which can move the gradients at and beside Eu, Lu and Po. In our tests it moved some heavy elements' by next to nothing, and Bi's in Bi₂Se₃ by over half.", "The gradients are those of the magnetic state, whose order, uneven filling of the orbitals or slight distortion can give a site a gradient or an asymmetry that the structure's symmetry forbids.", "In a metal, Eu that is really trivalent or of intermediate valence can come out too nearly divalent, with a shift that is several mm/s too low.", "The remaining notes are on the crystal's structure and ground state.", "Nearly all the compounds of Po from which the hull is built are copies of like elements' compounds, so a missing competing phase is likelier than usual.", "r²SCAN puts Eu's filled 4f levels too high, which narrows the gap of a compound of divalent Eu or closes it, and its volume can be 5% too small."], "caution": "The crystal's structure or ground state is in some doubt; see the notes after the results.", "structure": {"cell": {"a": 7.58, "b": 4.433, "c": 7.963, "beta": 107.82}, "sites": [["Eu", "1a", 0, 0, 0], ["Lu", "1f", 0, 0.5, 0.5], ["Lu", "1g", 0.5, 0, 0.5], ["Po", "2m", 0.2497, 0, 0.734], ["Po", "2n", 0.2668, 0.5, 0.262]], "relaxed_in": "r²SCAN+rVV10", "starting_structure": "a guess, made by putting other elements into another crystal's structure, with its cell estimated from like compounds, by learned potentials and a fit to DFT's volumes"}, "values": {"sites": {"Eu": {"isomer_shift_mm_per_s": -12.1, "quadrupole_coupling_mm_per_s": -5.27, "Vzz_1e21_V_per_m2": -4.2, "asymmetry": 0.35, "Vzz_axis": "towards a neighbouring Po"}}}, "ground_state": {"method": "r²SCAN+rVV10", "program": "dft", "energy_above_hull_meV_per_atom": 18, "magnetic_order": "ferromagnetic", "kind_of_order_is_decided_in_this_method": false}, "notes_on_the_results": {"notes": ["No hyperfine field is given, since in our tests at Eu and Gd its contact part was 3 to 8 times the whole measured field.", "The remaining notes are on the crystal's structure and ground state.", "The magnetic order is undecided, since the lowest states are too close to rank with confidence.", "The ground state's bands, in r²SCAN+rVV10, touch or overlap only slightly, and that functional can close a real gap.", "Spin–orbit coupling takes the ground state's density of states at the Fermi level from 0.05 to 0.10 per eV per atom.", "r²SCAN+rVV10 can choose the wrong magnetic order in a metal."]}, "run_times": {"this_property": ["r²SCAN+rVV10 single point with electric field gradients, 2 runs (7 atoms, spin-polarised): 2.5 min (756 k-points) and 5.3 min (1,584 k-points) on 16 vCPUs (Intel Xeon)."]}}